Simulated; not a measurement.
{"formula": "MgAg7", "space_group": "Fm-3m", "property": "plasma frequency and Fermi velocity", "method": {"name": "r²SCAN", "program": "The DFT code and BoltzTraP2 26.3.1", "known_error": "In our tests on 28 metals, its plasma frequencies missed the measured ones by 13% in the median and were mostly too high, most of all in the magnets Fe and FeSn, at 1.7 and 2.6 times the measured."}, "notes": ["BoltzTraP2 interpolated the bands from 816 irreducible k-points. The sums over the Fermi surface are at 300 K, without spin–orbit coupling. The plasma frequency is Drude's, unscreened. All electrons are taken to have one mean free path λ, which isn't calculated. Correlations that make electrons heavier are left out."], "values": {"plasma_frequency_eV": 8.7, "rms_fermi_velocity_1e5_m_per_s": 13.6, "resistivity_times_mean_free_path_1e-16_ohm_m2": 9.08}, "structure": {"cell": {"a": 8.223}, "sites": [["Mg", "4a", 0, 0, 0], ["Ag", "4b", 0.5, 0.5, 0.5], ["Ag", "24d", 0, 0.25, 0.25]], "relaxed_in": "r²SCAN", "starting_structure": "a calculated one from the Alexandria database"}, "ground_state": {"method": "r²SCAN", "program": "dft", "energy_above_hull_meV_per_atom": 14, "magnetic_order": "none"}, "notes_on_the_results": {"notes": ["On their own k-mesh, these sums have 0.27 states per eV and atom at the Fermi level."]}, "run_times": {"this_property": ["r²SCAN single point with band energies, 3 runs (8 atoms, 7×7×7 k-mesh): from 9 s (bands at 29 k-points) to 18 s (bands at 145 k-points) on 4 vCPUs (AMD EPYC), summing to 42 s.", "r²SCAN single point with band energies, 6 runs (8 atoms, 7×7×7 k-mesh): from 9 s to 16 s (both of those: bands at 320 k-points) on 16 vCPUs (AMD EPYC), summing to 70 s.", "BoltzTraP2, band interpolation and Boltzmann transport, 5 runs (8 atoms): from 10 s (5 bands, 72 irreducible k-points) to 21 s (4 bands, 816 irreducible k-points) on 4 vCPUs (AMD EPYC), summing to 64 s.", "Together these used 26 vCPU-minutes."]}}